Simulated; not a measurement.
{"material": "amorphous Ti₀.₆Al₀.₄O₁.₈ on Si", "family": "amorphous insulators on silicon, germanium and other cubic channels", "design": {"channel": "Si", "host": "Ti", "guest": "Al", "share": 0.4, "nitrogen": 0}, "what": "one cell of amorphous Ti₀.₆Al₀.₄O₁.₈", "formula": "Al16Ti24O72", "method": "Quenched from the melt with the learned potential PET-MAD, which also gave the vibrations, and relaxed with its cell in r²SCAN (our DFT code). The gap with vibrations is from one snapshot, so its difference from the gap at rest is noisy. A gap is at Γ. It passes over one filled level for every 20 anions, and up to as many empty ones that are spread over fewer than ten atoms. The optical permittivity is from r²SCAN in VASP.", "check_against_measurements": {"summary": "This method failed its check, against internal photoemission from one group on 12 channels and photoemission from seven groups on silicon. Between channels, a change in the insulator's conduction edge over the channel's valence edge was 0.68 eV off (root mean square), where 0.5 was allowed and predicting no change gives 0.70. A change of insulator was 0.69 eV off for electrons, against 0.64, and 0.87 for holes, against 0.92. Without silica, both were about twice as far off as predicting no change. Against internal photoemission, the conduction edges of insulators other than silica lay 0.5 eV too low on silicon, on average, and 0.5 eV too high on germanium. Barriers for holes were 0.7 eV too high on average, and Al₂O₃'s and HfO₂'s on silicon 0.9 to 2.3 eV too high. Nine of the alloy channels weren't compared, SiGe among them. The channel's gap, which the barrier for electrons subtracts, is unchecked, as are the density, the permittivity and the bonds.", "properties": {}}, "caveats": ["By our own rule, a cell is partly crystallised if its cations' strongest Bragg peak is over half a perfect crystal's. Glassy ones have 0.15 to 0.4 of it, and some lie between.", "The hybrid's gaps of these glasses can miss those of real films by about 2 eV either way. Silica's is 9.9 eV against a measured 8.9 (Afanas'ev and Stesmans, 2000)."], "quench_ps": 14.1, "partly_crystallised": false, "density_g_cm3": 3.044, "optical_permittivity_zz": 3.652, "gap_ev": {"r2scan": 3.466, "hse06": 4.67, "dielectric_dependent_pbe0": 5.676, "dielectric_dependent_pbe0_with_vibrations": 5.454}, "cations": {"Al": {"anions_around": 4.25, "median_bond_angstrom": 1.788}, "Ti": {"anions_around": 5.083, "median_bond_angstrom": 1.902}}, "largest_force_left_ev_angstrom": 0.05, "structure_from_learned_potential": {"lattice_angstrom": [[11.465, 0.0, 0.0], [0.0, 11.465, 0.0], [0.0, 0.0, 11.465]], "sites_fractional": [["Ti", 0.3001, 0.3084, 0.1048], ["Al", 0.8979, 0.0642, 0.6219], ["O", 0.7316, 0.82, 0.4667], ["Ti", 0.8241, 0.4605, 0.5152], ["O", 0.4587, 0.455, 0.6304], ["O", 0.1207, 0.9336, 0.6123], ["Ti", 0.7999, 0.1085, 0.2429], ["Ti", 0.5186, 0.8366, 0.6561], ["Ti", 0.6065, 0.1689, 0.615], ["O", 0.2939, 0.6532, 0.9147], ["Ti", 0.215, 0.5161, 0.874], ["O", 0.9246, 0.7346, 0.7758], ["O", 0.0551, 0.8907, 0.0961], ["O", 0.5906, 0.1105, 0.4429], ["O", 0.5627, 0.9749, 0.5999], ["O", 0.9282, 0.2154, 0.2637], ["O", 0.6629, 0.2941, 0.0048], ["O", 0.3767, 0.8536, 0.5576], ["O", 0.9222, 0.5072, 0.3845], ["Ti", 0.3463, 0.3096, 0.6791], ["O", 0.7496, 0.0809, 0.5914], ["O", 0.0202, 0.4067, 0.1985], ["O", 0.5391, 0.6922, 0.5756], ["Ti", 0.0379, 0.85, 0.731], ["O", 0.4458, 0.297, 0.1529], ["Ti", 0.4103, 0.5885, 0.5396], ["O", 0.7991, 0.3358, 0.4207], ["O", 0.6811, 0.5965, 0.7318], ["O", 0.4492, 0.2151, 0.5716], ["O", 0.6792, 0.5279, 0.5249], ["O", 0.9102, 0.9531, 0.7321], ["Ti", 0.0907, 0.7815, 0.1989], ["Ti", 0.8687, 0.3811, 0.2852], ["Al", 0.6661, 0.2643, 0.8522], ["O", 0.5579, 0.1738, 0.7825], ["O", 0.3717, 0.6101, 0.1648], ["Ti", 0.7168, 0.6931, 0.5862], ["Ti", 0.739, 0.8531, 0.0681], ["O", 0.8632, 0.6339, 0.5707], ["Al", 0.8257, 0.8436, 0.3389], ["Al", 0.8056, 0.8286, 0.8157], ["Ti", 0.3101, 0.5652, 0.2979], ["O", 0.5284, 0.5907, 0.9734], ["O", 0.1964, 0.4398, 0.0152], ["O", 0.0078, 0.1009, 0.9525], ["O", 0.7586, 0.4213, 0.1913], ["Al", 0.3188, 0.8261, 0.8853], ["O", 0.3562, 0.9872, 0.914], ["O", 0.082, 0.7237, 0.6304], ["Ti", 0.3256, 0.835, 0.3835], ["Al", 0.9548, 0.9826, 0.0264], ["O", 0.1922, 0.8098, 0.4617], ["O", 0.5185, 0.1094, 0.0085], ["O", 0.322, 0.175, 0.7503], ["Al", 0.1275, 0.5018, 0.1437], ["Al", 0.2695, 0.0876, 0.2807], ["O", 0.8529, 0.9007, 0.946], ["Al", 0.6824, 0.9853, 0.4844], ["Ti", 0.663, 0.5966, 0.8981], ["O", 0.0602, 0.3097, 0.7984], ["Al", 0.5697, 0.2219, 0.1027], ["O", 0.9365, 0.9877, 0.4942], ["O", 0.8061, 0.2104, 0.8227], ["O", 0.0832, 0.4999, 0.5673], ["O", 0.7671, 0.9911, 0.3469], ["O", 0.9841, 0.828, 0.3318], ["O", 0.9824, 0.1925, 0.6149], ["O", 0.0773, 0.5512, 0.805], ["O", 0.9051, 0.3181, 0.0128], ["O", 0.1155, 0.3425, 0.3894], ["Ti", 0.9468, 0.2321, 0.8928], ["Al", 0.2645, 0.3295, 0.4332], ["O", 0.7866, 0.7865, 0.2003], ["O", 0.3934, 0.8113, 0.0235], ["O", 0.1381, 0.0407, 0.3501], ["O", 0.2974, 0.6444, 0.6233], ["O", 0.5977, 0.9088, 0.1015], ["Ti", 0.4487, 0.9654, 0.0628], ["O", 0.2421, 0.8167, 0.2479], ["Al", 0.0735, 0.4968, 0.4151], ["Al", 0.7768, 0.3933, 0.043], ["O", 0.6183, 0.4084, 0.8197], ["Al", 0.4392, 0.1206, 0.4463], ["O", 0.3912, 0.6803, 0.3948], ["Al", 0.0745, 0.2704, 0.254], ["O", 0.7759, 0.5227, 0.968], ["O", 0.3452, 0.464, 0.4308], ["O", 0.3314, 0.2062, 0.3718], ["O", 0.37, 0.9938, 0.3842], ["Ti", 0.9962, 0.5972, 0.6766], ["O", 0.1949, 0.2027, 0.1866], ["O", 0.3276, 0.2379, 0.9657], ["Ti", 0.0466, 0.3279, 0.6477], ["O", 0.8364, 0.0109, 0.1259], ["O", 0.696, 0.8143, 0.6992], ["O", 0.6683, 0.1755, 0.2095], ["O", 0.3583, 0.0284, 0.1673], ["Ti", 0.2435, 0.8032, 0.6258], ["O", 0.4264, 0.8146, 0.7759], ["O", 0.2209, 0.3104, 0.5838], ["Al", 0.4054, 0.6577, 0.0267], ["O", 0.2521, 0.4276, 0.2187], ["O", 0.1539, 0.593, 0.3279], ["Ti", 0.0698, 0.9347, 0.4428], ["O", 0.0875, 0.6471, 0.1176], ["O", 0.7081, 0.7538, 0.9293], ["O", 0.9031, 0.4253, 0.6509], ["Ti", 0.4065, 0.1338, 0.8781], ["O", 0.19, 0.8371, 0.7965], ["O", 0.6705, 0.3114, 0.6193], ["Ti", 0.6128, 0.4558, 0.6709], ["O", 0.3021, 0.4191, 0.7894]]}, "structure_after_r2scan": {"lattice_angstrom": [[11.295, -0.17, 0.126], [-0.17, 11.159, -0.23], [0.126, -0.23, 11.833]], "sites_fractional": [["Ti", 0.2996, 0.2998, 0.1074], ["Al", 0.9022, 0.0598, 0.6259], ["O", 0.7321, 0.8145, 0.4615], ["Ti", 0.8112, 0.4397, 0.5209], ["O", 0.4531, 0.4539, 0.6264], ["O", 0.1224, 0.9392, 0.6152], ["Ti", 0.7916, 0.1058, 0.2435], ["Ti", 0.5189, 0.8393, 0.6556], ["Ti", 0.6113, 0.1668, 0.6183], ["O", 0.2844, 0.6498, 0.9138], ["Ti", 0.2027, 0.5061, 0.8733], ["O", 0.9219, 0.7339, 0.7749], ["O", 0.06, 0.9006, 0.0997], ["O", 0.601, 0.1094, 0.4464], ["O", 0.5693, 0.9799, 0.6024], ["O", 0.9248, 0.2096, 0.2645], ["O", 0.6669, 0.3056, 0.0051], ["O", 0.3789, 0.8584, 0.5589], ["O", 0.9203, 0.4952, 0.3981], ["Ti", 0.3458, 0.3032, 0.6805], ["O", 0.7572, 0.0859, 0.5901], ["O", 0.0188, 0.4011, 0.2078], ["O", 0.5401, 0.6933, 0.5722], ["Ti", 0.0383, 0.8524, 0.7302], ["O", 0.4464, 0.2982, 0.1518], ["Ti", 0.4105, 0.5848, 0.5327], ["O", 0.7831, 0.323, 0.4119], ["O", 0.6749, 0.6014, 0.731], ["O", 0.4544, 0.2114, 0.5736], ["O", 0.6734, 0.5223, 0.5273], ["O", 0.9087, 0.9576, 0.738], ["Ti", 0.0904, 0.7907, 0.1991], ["Ti", 0.8633, 0.3804, 0.287], ["Al", 0.6684, 0.2713, 0.8558], ["O", 0.5619, 0.1763, 0.7797], ["O", 0.3585, 0.6186, 0.1622], ["Ti", 0.7182, 0.695, 0.5834], ["Ti", 0.7403, 0.8515, 0.0655], ["O", 0.8612, 0.628, 0.5734], ["Al", 0.8236, 0.8365, 0.3316], ["Al", 0.804, 0.8334, 0.8157], ["Ti", 0.3101, 0.5624, 0.2945], ["O", 0.5194, 0.5897, 0.974], ["O", 0.1831, 0.4356, 0.0109], ["O", 0.0085, 0.1127, 0.9609], ["O", 0.7655, 0.4352, 0.1918], ["Al", 0.3169, 0.822, 0.8815], ["O", 0.3501, 0.9873, 0.9157], ["O", 0.0768, 0.725, 0.6271], ["Ti", 0.3288, 0.8324, 0.384], ["Al", 0.9601, 0.9875, 0.0292], ["O", 0.1919, 0.8064, 0.4638], ["O", 0.5229, 0.1127, 0.9989], ["O", 0.323, 0.1662, 0.7501], ["Al", 0.1211, 0.497, 0.1393], ["Al", 0.2746, 0.0826, 0.2844], ["O", 0.8609, 0.8978, 0.9477], ["Al", 0.6912, 0.9834, 0.4838], ["Ti", 0.6543, 0.5959, 0.8956], ["O", 0.0666, 0.3127, 0.797], ["Al", 0.5734, 0.226, 0.0984], ["O", 0.9328, 0.9698, 0.5035], ["O", 0.8105, 0.2181, 0.827], ["O", 0.0876, 0.4949, 0.569], ["O", 0.7703, 0.9872, 0.3458], ["O", 0.9837, 0.8245, 0.3283], ["O", 0.9888, 0.1911, 0.6102], ["O", 0.0727, 0.551, 0.7991], ["O", 0.9151, 0.3456, 0.007], ["O", 0.1197, 0.3378, 0.3906], ["Ti", 0.9521, 0.2424, 0.896], ["Al", 0.2656, 0.3243, 0.4393], ["O", 0.7823, 0.7834, 0.1935], ["O", 0.3889, 0.8126, 0.0171], ["O", 0.1412, 0.0401, 0.3616], ["O", 0.2949, 0.6424, 0.6137], ["O", 0.599, 0.9134, 0.0976], ["Ti", 0.4506, 0.9682, 0.0579], ["O", 0.2417, 0.8237, 0.2549], ["Al", 0.0744, 0.4933, 0.4225], ["Al", 0.7822, 0.4118, 0.0456], ["O", 0.6128, 0.413, 0.8209], ["Al", 0.4488, 0.124, 0.4433], ["O", 0.3974, 0.68, 0.3913], ["Al", 0.0755, 0.2656, 0.2595], ["O", 0.7707, 0.539, 0.9705], ["O", 0.3475, 0.4608, 0.4232], ["O", 0.3408, 0.2061, 0.373], ["O", 0.3794, 0.9922, 0.3809], ["Ti", 0.9887, 0.5935, 0.6777], ["O", 0.1954, 0.1915, 0.1931], ["O", 0.3273, 0.2408, 0.9641], ["Ti", 0.0504, 0.3316, 0.6496], ["O", 0.8361, 0.0096, 0.1259], ["O", 0.7003, 0.8199, 0.6946], ["O", 0.6638, 0.1775, 0.204], ["O", 0.367, 0.0334, 0.1682], ["Ti", 0.2419, 0.8052, 0.6225], ["O", 0.4303, 0.8134, 0.7762], ["O", 0.2235, 0.3043, 0.584], ["Al", 0.3931, 0.6563, 0.0256], ["O", 0.2465, 0.4253, 0.2077], ["O", 0.1583, 0.5899, 0.3373], ["Ti", 0.0717, 0.929, 0.4485], ["O", 0.0812, 0.6458, 0.1293], ["O", 0.6982, 0.762, 0.9195], ["O", 0.903, 0.4229, 0.6516], ["Ti", 0.4052, 0.1338, 0.8765], ["O", 0.1918, 0.836, 0.7904], ["O", 0.682, 0.3188, 0.6208], ["Ti", 0.6066, 0.4587, 0.6749], ["O", 0.3025, 0.4157, 0.7906]]}, "run_times": ["r²SCAN and HSE06 on the channel's crystal in our DFT code (8 atoms): 26 s on 16 vCPUs (Intel Xeon).", "melt, quench and vibrations of the glass with PET-MAD, 6 runs (112 atoms): 2,667 to 2,996 s each on 4 vCPUs (AMD EPYC).", "r²SCAN relaxation of the glass in our DFT code, 6 runs (112 atoms): 187 to 575 s each on 16 vCPUs (AMD EPYC, Intel Xeon).", "levels of the glass in our DFT code, once with HSE06 and twice with dielectric-dependent PBE0, 6 runs (112 atoms): 313 to 1,207 s each on 16 vCPUs (AMD EPYC, Intel Xeon).", "melt and quench of the insulator on the channel with PET-MAD, 10 runs (230 atoms): 510 to 1,235 s each on 16 vCPUs (AMD EPYC, Intel Xeon).", "r²SCAN relaxation of the stack in our DFT code, 10 runs (230 atoms): 140 to 668 s each on 16 vCPUs (AMD EPYC, Intel Xeon)."]}